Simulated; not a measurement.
{"series": "Core levels after adsorption of imidazole on the metals, nitrides and oxides that meet in selective deposition", "what_changes": "the surface", "about": "These values are gathered from the members' own records, and the series may have further members that aren't given here. A pair of members is compared in the methods that have both. The methods disagree on it if two put it in opposite orders, each by more than any stated margin, and it's otherwise too close to tell if one is within that margin. Signs are counted likewise. A percentage is null where the mean size is within the margin. Agreement between methods doesn't show that they're right.", "quantities": [{"quantity": "N 1s binding energy from the Fermi level, in eV", "methods_and_checks": ["Plane-wave PAW DFT in VASP 6.6.1, as the difference of total energies with and without a core hole, corrected on a surface for the hole's periodic images. Each functional takes the same structure, which r²SCAN+rVV10 in our DFT code relaxed, mostly from a learned potential's proposal. Each element's binding energies are tied to one measured line, so the functionals' agreement on their size shows little, and it's their changes between members that test them. The runs have a frozen core, and on our test molecules r²SCAN's 2p shifts of Al, Si, P and S were on average 6 to 7% larger than all-electron PySCF's, by up to 0.6 eV, and some metals' were off by as large a share or more. A small shift whose initial- and final-state parts nearly cancel can be off by a larger one. A member with unlike atoms of an element gives the sort that its note names. Unless the quantity names an element, that atom can be of another element from one member to the next, as the one that binds comes first. Outside metals each face has its own zero, its vacuum level, so a change of binding energy between faces includes that of their potentials, and spectra wouldn't show it as it stands. Members can differ in their site and coverage, and their own records have the known errors."], "members": [{"member": "bare Cu(111)", "note": "1s of N in imidazole, bonded to 2 C, and to Cu of the surface; its own record has a doubt; its sort is unchecked against measurements. With a hole in every cell the work function is under 2 eV, so the species probably draws too many electrons.", "r²SCAN": 399.71, "RPBE": 399.65, "PBEsol": 399.75}, {"member": "bare Ru(0001)", "note": "1s of N in imidazole, bonded to H and 2 C, and to Ru of the surface; its sort is unchecked against measurements", "r²SCAN": 400.18, "RPBE": 400.19, "PBEsol": 400.29}, {"member": "Ru(0001), with a quarter layer of O in hcp hollows (2×2)", "note": "1s of N in imidazole, bonded to 2 C, and to Ru of the surface; its sort is unchecked against measurements", "r²SCAN": 399.48, "RPBE": 399.45, "PBEsol": 399.56}, {"member": "bare Mo(110)", "note": "1s of N in imidazole, bonded to 2 C, and to 2 Mo of the surface; its sort is unchecked against measurements", "r²SCAN": 398.41, "RPBE": 398.48, "PBEsol": 398.67}, {"member": "Mo(110), with half a layer of O in threefold hollows (2×1)", "note": "1s of N in imidazole, bonded to 2 C, and to 2 Mo of the surface; its sort is unchecked against measurements", "r²SCAN": 399.74, "RPBE": 399.69, "PBEsol": 399.83}, {"member": "bare W(110)", "note": "1s of N in imidazole, bonded to 2 C, and to 2 W of the surface; its sort is unchecked against measurements", "r²SCAN": 398.57, "RPBE": 398.64, "PBEsol": 398.83}, {"member": "bare TiN(100)", "note": "1s of N in imidazole, bonded to 2 C, and to Ti of the surface; its own record has a doubt; its sort is unchecked against measurements. With a hole in every cell the work function is under 2 eV, so the species probably draws too many electrons.", "r²SCAN": 399.95, "RPBE": 399.83, "PBEsol": 399.99}]}, {"quantity": "shift from free imidazole's N bonded to 2 C, in eV", "methods_and_checks": ["Plane-wave PAW DFT in VASP 6.6.1, as the difference of total energies with and without a core hole, corrected on a surface for the hole's periodic images. Each functional takes the same structure, which r²SCAN+rVV10 in our DFT code relaxed, mostly from a learned potential's proposal. Each element's binding energies are tied to one measured line, so the functionals' agreement on their size shows little, and it's their changes between members that test them. The runs have a frozen core, and on our test molecules r²SCAN's 2p shifts of Al, Si, P and S were on average 6 to 7% larger than all-electron PySCF's, by up to 0.6 eV, and some metals' were off by as large a share or more. A small shift whose initial- and final-state parts nearly cancel can be off by a larger one. A member with unlike atoms of an element gives the sort that its note names. Unless the quantity names an element, that atom can be of another element from one member to the next, as the one that binds comes first. Outside metals each face has its own zero, its vacuum level, so a change of binding energy between faces includes that of their potentials, and spectra wouldn't show it as it stands. Members can differ in their site and coverage, and their own records have the known errors."], "members": [{"member": "bare Cu(111)", "note": "1s of N in imidazole, bonded to 2 C, and to Cu of the surface; counted from free imidazole's N bonded to 2 C; its own record has a doubt; its sort is unchecked against measurements. With a hole in every cell the work function is under 2 eV, so the species probably draws too many electrons.", "r²SCAN": 0.23, "RPBE": 0.01, "PBEsol": 0.23}, {"member": "bare Ru(0001)", "note": "1s of N in imidazole, bonded to 2 C, and to Ru of the surface; counted from free imidazole's N bonded to 2 C; its sort is unchecked against measurements", "r²SCAN": -1.18, "RPBE": -1.26, "PBEsol": -1.01}, {"member": "Ru(0001), with a quarter layer of O in hcp hollows (2×2)", "note": "1s of N in imidazole, bonded to 2 C, and to Ru of the surface; counted from free imidazole's N bonded to 2 C; its sort is unchecked against measurements", "r²SCAN": 0.36, "RPBE": 0.22, "PBEsol": 0.42}, {"member": "bare Mo(110)", "note": "1s of N in imidazole, bonded to 2 C, and to 2 Mo of the surface; counted from free imidazole's N bonded to 2 C; its sort is unchecked against measurements", "r²SCAN": -1.29, "RPBE": -1.32, "PBEsol": -1.03}, {"member": "Mo(110), with half a layer of O in threefold hollows (2×1)", "note": "1s of N in imidazole, bonded to 2 C, and to 2 Mo of the surface; counted from free imidazole's N bonded to 2 C; its sort is unchecked against measurements", "r²SCAN": 0.51, "RPBE": 0.34, "PBEsol": 0.54}, {"member": "bare W(110)", "note": "1s of N in imidazole, bonded to 2 C, and to 2 W of the surface; counted from free imidazole's N bonded to 2 C; its sort is unchecked against measurements", "r²SCAN": -0.85, "RPBE": -0.93, "PBEsol": -0.7}, {"member": "bare TiN(100)", "note": "1s of N in imidazole, bonded to 2 C, and to Ti of the surface; counted from free imidazole's N bonded to 2 C; its own record has a doubt; its sort is unchecked against measurements. With a hole in every cell the work function is under 2 eV, so the species probably draws too many electrons.", "r²SCAN": -1.67, "RPBE": -1.8, "PBEsol": -1.55}, {"member": "hydroxylated monoclinic HfO₂(-111), with 2.3 terminal OH and 2.3 bridging OH per nm²", "note": "1s of N in imidazole, bonded to 2 C, and to Hf of the surface; counted from free imidazole's N bonded to 2 C; its sort is unchecked against measurements", "r²SCAN": 0.74, "HSE06": 0.77, "PBEsol": 0.68}, {"member": "amorphous SiO₂ with 4.1 OH per nm²", "note": "1s of N in imidazole (which has no bond to the surface), bonded to 2 C; counted from free imidazole's N bonded to 2 C; its sort is unchecked against measurements", "r²SCAN": 0.29, "HSE06": 0.27, "PBEsol": 0.24}, {"member": "α-cristobalite SiO₂(101) with 4.9 single silanols per nm²", "note": "1s of N in imidazole (which has no bond to the surface), bonded to 2 C; counted from free imidazole's N bonded to 2 C; its sort is unchecked against measurements", "r²SCAN": 0.26, "HSE06": 0.25, "PBEsol": 0.22}, {"member": "amorphous SiO₂ with 4.1 Si–CH₃ per nm²", "note": "1s of N in imidazole (which has no bond to the surface), bonded to 2 C; counted from free imidazole's N bonded to 2 C; its sort is unchecked against measurements", "r²SCAN": -1.3, "HSE06": -1.31, "PBEsol": -1.36}, {"member": "α-cristobalite SiO₂(101) with 2.4 OSiMe₃ and 2.4 OH per nm²", "note": "1s of N in imidazole (which has no bond to the surface), bonded to 2 C; counted from free imidazole's N bonded to 2 C; its sort is unchecked against measurements", "r²SCAN": -0.41, "HSE06": -0.44, "PBEsol": -0.45}], "agreement": {"margin": 0.1, "all methods": {"on_each_member's_sign": {"agree": 11, "disagree": 0, "too_close_to_tell": 1}, "on_each_pair's_order": {"agree": 59, "disagree": 0, "too_close_to_tell": 7}}, "PBEsol against r²SCAN": {"on_each_member's_sign": {"agree": 12, "disagree": 0}, "on_each_pair's_order": {"agree": 59, "disagree": 0, "too_close_to_tell": 7}, "mean_difference": 0.045, "mean_absolute_difference_as_percent_of_the_mean_size": 11.4, "mean_absolute_difference_in_changes_between_members_as_percent_of_their_mean_size": 12.4}, "RPBE against r²SCAN": {"on_each_member's_sign": {"agree": 6, "disagree": 0, "too_close_to_tell": 1}, "on_each_pair's_order": {"agree": 20, "disagree": 0, "too_close_to_tell": 1}, "mean_difference": -0.121, "mean_absolute_difference_as_percent_of_the_mean_size": 14.0, "mean_absolute_difference_in_changes_between_members_as_percent_of_their_mean_size": 7.2}, "HSE06 against r²SCAN": {"on_each_member's_sign": {"agree": 5, "disagree": 0}, "on_each_pair's_order": {"agree": 9, "disagree": 0, "too_close_to_tell": 1}, "mean_difference": -0.008, "mean_absolute_difference_as_percent_of_the_mean_size": 3.3, "mean_absolute_difference_in_changes_between_members_as_percent_of_their_mean_size": 2.7}}}, {"quantity": "C 1s binding energy from the Fermi level, in eV", "methods_and_checks": ["Plane-wave PAW DFT in VASP 6.6.1, as the difference of total energies with and without a core hole, corrected on a surface for the hole's periodic images. Each functional takes the same structure, which r²SCAN+rVV10 in our DFT code relaxed, mostly from a learned potential's proposal. Each element's binding energies are tied to one measured line, so the functionals' agreement on their size shows little, and it's their changes between members that test them. The runs have a frozen core, and on our test molecules r²SCAN's 2p shifts of Al, Si, P and S were on average 6 to 7% larger than all-electron PySCF's, by up to 0.6 eV, and some metals' were off by as large a share or more. A small shift whose initial- and final-state parts nearly cancel can be off by a larger one. A member with unlike atoms of an element gives the sort that its note names. Unless the quantity names an element, that atom can be of another element from one member to the next, as the one that binds comes first. Outside metals each face has its own zero, its vacuum level, so a change of binding energy between faces includes that of their potentials, and spectra wouldn't show it as it stands. Members can differ in their site and coverage, and their own records have the known errors."], "members": [{"member": "bare Cu(111)", "note": "1s of C in imidazole, bonded to H and 2 N; its sort is unchecked against measurements", "r²SCAN": 286.48, "RPBE": 286.35, "PBEsol": 286.42}, {"member": "bare Ru(0001)", "note": "1s of C in imidazole, bonded to H and 2 N, and to Ru of the surface; its sort is unchecked against measurements", "r²SCAN": 285.85, "RPBE": 285.82, "PBEsol": 285.94}, {"member": "Ru(0001), with a quarter layer of O in hcp hollows (2×2)", "note": "1s of C in imidazole, bonded to H and 2 N; its sort is unchecked against measurements", "r²SCAN": 286.0, "RPBE": 285.91, "PBEsol": 285.96}, {"member": "bare Mo(110)", "note": "1s of C in imidazole, bonded to H and 2 N, and to Mo of the surface; its sort is unchecked against measurements", "r²SCAN": 285.16, "RPBE": 285.19, "PBEsol": 285.33}, {"member": "Mo(110), with half a layer of O in threefold hollows (2×1)", "note": "1s of C in imidazole, bonded to H and 2 N; its sort is unchecked against measurements", "r²SCAN": 286.28, "RPBE": 286.15, "PBEsol": 286.25}, {"member": "bare W(110)", "note": "1s of C in imidazole, bonded to H and 2 N, and to W of the surface; its sort is unchecked against measurements", "r²SCAN": 285.2, "RPBE": 285.25, "PBEsol": 285.38}, {"member": "bare TiN(100)", "note": "1s of C in imidazole, bonded to H and 2 N; its own record has a doubt; its sort is unchecked against measurements. With a hole in every cell the work function is under 2 eV, so the species probably draws too many electrons.", "r²SCAN": 286.74, "RPBE": 286.59, "PBEsol": 286.71}], "agreement": {"margin": 0.1, "all methods": {"on_each_member's_sign": {"agree": 7, "disagree": 0}, "on_each_pair's_order": {"agree": 19, "disagree": 0, "too_close_to_tell": 2}}, "RPBE against r²SCAN": {"on_each_member's_sign": {"agree": 7, "disagree": 0}, "on_each_pair's_order": {"agree": 19, "disagree": 0, "too_close_to_tell": 2}, "mean_difference": -0.0643, "mean_absolute_difference_as_percent_of_the_mean_size": 0.0, "mean_absolute_difference_in_changes_between_members_as_percent_of_their_mean_size": 13.2}, "PBEsol against r²SCAN": {"on_each_member's_sign": {"agree": 7, "disagree": 0}, "on_each_pair's_order": {"agree": 19, "disagree": 0, "too_close_to_tell": 2}, "mean_difference": 0.04, "mean_absolute_difference_as_percent_of_the_mean_size": 0.0, "mean_absolute_difference_in_changes_between_members_as_percent_of_their_mean_size": 16.3}}}, {"quantity": "shift from free imidazole's C bonded to H and 2 N, in eV", "methods_and_checks": ["Plane-wave PAW DFT in VASP 6.6.1, as the difference of total energies with and without a core hole, corrected on a surface for the hole's periodic images. Each functional takes the same structure, which r²SCAN+rVV10 in our DFT code relaxed, mostly from a learned potential's proposal. Each element's binding energies are tied to one measured line, so the functionals' agreement on their size shows little, and it's their changes between members that test them. The runs have a frozen core, and on our test molecules r²SCAN's 2p shifts of Al, Si, P and S were on average 6 to 7% larger than all-electron PySCF's, by up to 0.6 eV, and some metals' were off by as large a share or more. A small shift whose initial- and final-state parts nearly cancel can be off by a larger one. A member with unlike atoms of an element gives the sort that its note names. Unless the quantity names an element, that atom can be of another element from one member to the next, as the one that binds comes first. Outside metals each face has its own zero, its vacuum level, so a change of binding energy between faces includes that of their potentials, and spectra wouldn't show it as it stands. Members can differ in their site and coverage, and their own records have the known errors."], "members": [{"member": "bare Cu(111)", "note": "1s of C in imidazole, bonded to H and 2 N; counted from free imidazole's C bonded to H and 2 N; its sort is unchecked against measurements", "r²SCAN": -0.59, "RPBE": -0.82, "PBEsol": -0.61}, {"member": "bare Ru(0001)", "note": "1s of C in imidazole, bonded to H and 2 N, and to Ru of the surface; counted from free imidazole's C bonded to H and 2 N; its sort is unchecked against measurements", "r²SCAN": -1.03, "RPBE": -1.09, "PBEsol": -0.84}, {"member": "Ru(0001), with a quarter layer of O in hcp hollows (2×2)", "note": "1s of C in imidazole, bonded to H and 2 N; counted from free imidazole's C bonded to H and 2 N; its sort is unchecked against measurements", "r²SCAN": -0.71, "RPBE": -0.85, "PBEsol": -0.68}, {"member": "bare Mo(110)", "note": "1s of C in imidazole, bonded to H and 2 N, and to Mo of the surface; counted from free imidazole's C bonded to H and 2 N; its sort is unchecked against measurements", "r²SCAN": -2.13, "RPBE": -2.14, "PBEsol": -1.89}, {"member": "Mo(110), with half a layer of O in threefold hollows (2×1)", "note": "1s of C in imidazole, bonded to H and 2 N; counted from free imidazole's C bonded to H and 2 N; its sort is unchecked against measurements", "r²SCAN": -0.54, "RPBE": -0.73, "PBEsol": -0.55}, {"member": "bare W(110)", "note": "1s of C in imidazole, bonded to H and 2 N, and to W of the surface; counted from free imidazole's C bonded to H and 2 N; its sort is unchecked against measurements", "r²SCAN": -1.8, "RPBE": -1.85, "PBEsol": -1.66}, {"member": "bare TiN(100)", "note": "1s of C in imidazole, bonded to H and 2 N; counted from free imidazole's C bonded to H and 2 N; its own record has a doubt; its sort is unchecked against measurements. With a hole in every cell the work function is under 2 eV, so the species probably draws too many electrons.", "r²SCAN": -2.47, "RPBE": -2.56, "PBEsol": -2.34}, {"member": "hydroxylated monoclinic HfO₂(-111), with 2.3 terminal OH and 2.3 bridging OH per nm²", "note": "1s of C in imidazole, bonded to H and 2 N; counted from free imidazole's C bonded to H and 2 N; its sort is unchecked against measurements", "r²SCAN": 0.34, "HSE06": 0.39, "PBEsol": 0.24}, {"member": "amorphous SiO₂ with 4.1 OH per nm²", "note": "1s of C in imidazole (which has no bond to the surface), bonded to H and 2 N; counted from free imidazole's C bonded to H and 2 N; its sort is unchecked against measurements", "r²SCAN": -0.09, "HSE06": -0.09, "PBEsol": -0.16}, {"member": "α-cristobalite SiO₂(101) with 4.9 single silanols per nm²", "note": "1s of C in imidazole (which has no bond to the surface), bonded to H and 2 N; counted from free imidazole's C bonded to H and 2 N; its sort is unchecked against measurements", "r²SCAN": -0.09, "HSE06": -0.09, "PBEsol": -0.14}, {"member": "amorphous SiO₂ with 4.1 Si–CH₃ per nm²", "note": "1s of C in imidazole (which has no bond to the surface), bonded to H and 2 N; counted from free imidazole's C bonded to H and 2 N; its sort is unchecked against measurements", "r²SCAN": -1.39, "HSE06": -1.41, "PBEsol": -1.45}, {"member": "α-cristobalite SiO₂(101) with 2.4 OSiMe₃ and 2.4 OH per nm²", "note": "1s of C in imidazole (which has no bond to the surface), bonded to H and 2 N; counted from free imidazole's C bonded to H and 2 N; its sort is unchecked against measurements", "r²SCAN": -0.77, "HSE06": -0.78, "PBEsol": -0.83}], "agreement": {"margin": 0.1, "all methods": {"on_each_member's_sign": {"agree": 10, "disagree": 0, "too_close_to_tell": 2}, "on_each_pair's_order": {"agree": 61, "disagree": 0, "too_close_to_tell": 5}}, "PBEsol against r²SCAN": {"on_each_member's_sign": {"agree": 10, "disagree": 0, "too_close_to_tell": 2}, "on_each_pair's_order": {"agree": 61, "disagree": 0, "too_close_to_tell": 5}, "mean_difference": 0.03, "mean_absolute_difference_as_percent_of_the_mean_size": 9.2, "mean_absolute_difference_in_changes_between_members_as_percent_of_their_mean_size": 13.0}, "RPBE against r²SCAN": {"on_each_member's_sign": {"agree": 7, "disagree": 0}, "on_each_pair's_order": {"agree": 19, "disagree": 0, "too_close_to_tell": 2}, "mean_difference": -0.11, "mean_absolute_difference_as_percent_of_the_mean_size": 8.3, "mean_absolute_difference_in_changes_between_members_as_percent_of_their_mean_size": 10.2}, "HSE06 against r²SCAN": {"on_each_member's_sign": {"agree": 3, "disagree": 0, "too_close_to_tell": 2}, "on_each_pair's_order": {"agree": 9, "disagree": 0, "too_close_to_tell": 1}, "mean_difference": 0.004, "mean_absolute_difference_as_percent_of_the_mean_size": 3.0, "mean_absolute_difference_in_changes_between_members_as_percent_of_their_mean_size": 3.6}}}, {"quantity": "shift from free imidazole's N bonded to H and 2 C, in eV", "methods_and_checks": ["Plane-wave PAW DFT in VASP 6.6.1, as the difference of total energies with and without a core hole, corrected on a surface for the hole's periodic images. Each functional takes the same structure, which r²SCAN+rVV10 in our DFT code relaxed, mostly from a learned potential's proposal. Each element's binding energies are tied to one measured line, so the functionals' agreement on their size shows little, and it's their changes between members that test them. The runs have a frozen core, and on our test molecules r²SCAN's 2p shifts of Al, Si, P and S were on average 6 to 7% larger than all-electron PySCF's, by up to 0.6 eV, and some metals' were off by as large a share or more. A small shift whose initial- and final-state parts nearly cancel can be off by a larger one. A member with unlike atoms of an element gives the sort that its note names. Unless the quantity names an element, that atom can be of another element from one member to the next, as the one that binds comes first. Outside metals each face has its own zero, its vacuum level, so a change of binding energy between faces includes that of their potentials, and spectra wouldn't show it as it stands. Members can differ in their site and coverage, and their own records have the known errors."], "members": [{"member": "bare Cu(111)", "note": "1s of N in imidazole, bonded to H and 2 C; counted from free imidazole's N bonded to H and 2 C; its own record has a doubt; its sort is unchecked against measurements. With a hole in every cell the work function is under 2 eV, so the species probably draws too many electrons.", "r²SCAN": -0.12, "RPBE": -0.4, "PBEsol": -0.18}, {"member": "bare Ru(0001)", "note": "1s of N in imidazole, bonded to H and 2 C, and to Ru of the surface; counted from free imidazole's N bonded to H and 2 C; its sort is unchecked against measurements", "r²SCAN": -1.51, "RPBE": -1.57, "PBEsol": -1.33}, {"member": "Ru(0001), with a quarter layer of O in hcp hollows (2×2)", "note": "1s of N in imidazole, bonded to H and 2 C; counted from free imidazole's N bonded to H and 2 C; its own record has a doubt; its sort is unchecked against measurements. With a hole in every cell the work function is under 2 eV, so the species probably draws too many electrons.", "r²SCAN": -0.25, "RPBE": -0.36, "PBEsol": -0.24}, {"member": "bare Mo(110)", "note": "1s of N in imidazole, bonded to H and 2 C, and to Mo of the surface; counted from free imidazole's N bonded to H and 2 C; its sort is unchecked against measurements", "r²SCAN": -2.37, "RPBE": -2.42, "PBEsol": -2.16}, {"member": "Mo(110), with half a layer of O in threefold hollows (2×1)", "note": "1s of N in imidazole, bonded to H and 2 C; counted from free imidazole's N bonded to H and 2 C; its sort is unchecked against measurements", "r²SCAN": -0.37, "RPBE": -0.54, "PBEsol": -0.41}, {"member": "bare W(110)", "note": "1s of N in imidazole, bonded to H and 2 C, and to W of the surface; counted from free imidazole's N bonded to H and 2 C; its sort is unchecked against measurements", "r²SCAN": -2.05, "RPBE": -2.12, "PBEsol": -1.92}, {"member": "bare TiN(100)", "note": "1s of N in imidazole, bonded to H and 2 C; counted from free imidazole's N bonded to H and 2 C; its own record has a doubt; its sort is unchecked against measurements. With a hole in every cell the work function is under 2 eV, so the species probably draws too many electrons.", "r²SCAN": -2.06, "RPBE": -2.28, "PBEsol": -2.0}, {"member": "hydroxylated monoclinic HfO₂(-111), with 2.3 terminal OH and 2.3 bridging OH per nm²", "note": "1s of N in imidazole, bonded to H and 2 C; counted from free imidazole's N bonded to H and 2 C; its sort is unchecked against measurements", "r²SCAN": 0.35, "HSE06": 0.38, "PBEsol": 0.27}, {"member": "amorphous SiO₂ with 4.1 OH per nm²", "note": "1s of N in imidazole (which has no bond to the surface), bonded to H and 2 C; counted from free imidazole's N bonded to H and 2 C; its sort is unchecked against measurements", "r²SCAN": -0.25, "HSE06": -0.25, "PBEsol": -0.32}, {"member": "α-cristobalite SiO₂(101) with 4.9 single silanols per nm²", "note": "1s of N in imidazole (which has no bond to the surface), bonded to H and 2 C; counted from free imidazole's N bonded to H and 2 C; its sort is unchecked against measurements", "r²SCAN": -0.48, "HSE06": -0.48, "PBEsol": -0.53}, {"member": "amorphous SiO₂ with 4.1 Si–CH₃ per nm²", "note": "1s of N in imidazole (which has no bond to the surface), bonded to H and 2 C; counted from free imidazole's N bonded to H and 2 C; its sort is unchecked against measurements", "r²SCAN": -1.63, "HSE06": -1.64, "PBEsol": -1.7}, {"member": "α-cristobalite SiO₂(101) with 2.4 OSiMe₃ and 2.4 OH per nm²", "note": "1s of N in imidazole (which has no bond to the surface), bonded to H and 2 C; counted from free imidazole's N bonded to H and 2 C; its sort is unchecked against measurements", "r²SCAN": -0.74, "HSE06": -0.75, "PBEsol": -0.81}], "agreement": {"margin": 0.1, "all methods": {"on_each_member's_sign": {"agree": 12, "disagree": 0}, "on_each_pair's_order": {"agree": 62, "disagree": 0, "too_close_to_tell": 4}}, "PBEsol against r²SCAN": {"on_each_member's_sign": {"agree": 12, "disagree": 0}, "on_each_pair's_order": {"agree": 62, "disagree": 0, "too_close_to_tell": 4}, "mean_difference": 0.0125, "mean_absolute_difference_as_percent_of_the_mean_size": 8.5, "mean_absolute_difference_in_changes_between_members_as_percent_of_their_mean_size": 10.9}, "RPBE against r²SCAN": {"on_each_member's_sign": {"agree": 7, "disagree": 0}, "on_each_pair's_order": {"agree": 19, "disagree": 0, "too_close_to_tell": 2}, "mean_difference": -0.137, "mean_absolute_difference_as_percent_of_the_mean_size": 11.0, "mean_absolute_difference_in_changes_between_members_as_percent_of_their_mean_size": 9.2}, "HSE06 against r²SCAN": {"on_each_member's_sign": {"agree": 5, "disagree": 0}, "on_each_pair's_order": {"agree": 10, "disagree": 0}, "mean_difference": 0.002, "mean_absolute_difference_as_percent_of_the_mean_size": 1.4, "mean_absolute_difference_in_changes_between_members_as_percent_of_their_mean_size": 2.0}}}, {"quantity": "shift from free imidazole's C bonded to H, C and N, in eV", "methods_and_checks": ["Plane-wave PAW DFT in VASP 6.6.1, as the difference of total energies with and without a core hole, corrected on a surface for the hole's periodic images. Each functional takes the same structure, which r²SCAN+rVV10 in our DFT code relaxed, mostly from a learned potential's proposal. Each element's binding energies are tied to one measured line, so the functionals' agreement on their size shows little, and it's their changes between members that test them. The runs have a frozen core, and on our test molecules r²SCAN's 2p shifts of Al, Si, P and S were on average 6 to 7% larger than all-electron PySCF's, by up to 0.6 eV, and some metals' were off by as large a share or more. A small shift whose initial- and final-state parts nearly cancel can be off by a larger one. A member with unlike atoms of an element gives the sort that its note names. Unless the quantity names an element, that atom can be of another element from one member to the next, as the one that binds comes first. Outside metals each face has its own zero, its vacuum level, so a change of binding energy between faces includes that of their potentials, and spectra wouldn't show it as it stands. Members can differ in their site and coverage, and their own records have the known errors."], "members": [{"member": "bare Cu(111)", "note": "1s of C in imidazole, bonded to H, C and N; the mean of 1 at -0.15 and 1 at -0.15 in r²SCAN; counted from free imidazole's C bonded to H, C and N (the one at 290.84 eV in r²SCAN, 1.37 and 1.37 Å from its heavy neighbours) and free imidazole's C bonded to H, C and N (the one at 291.27 eV in r²SCAN, 1.37 and 1.37 Å from its heavy neighbours); its own record has a doubt; its sort is unchecked against measurements. With a hole in every cell the work function is under 2 eV, so the species probably draws too many electrons.", "r²SCAN": -0.15, "RPBE": -0.39, "PBEsol": -0.21}, {"member": "bare Ru(0001)", "note": "1s of C in imidazole, bonded to H, N and C, and to Ru of the surface; counted from free imidazole's C bonded to H, C and N (the one at 290.84 eV in r²SCAN, 1.37 and 1.37 Å from its heavy neighbours); its sort is unchecked against measurements. Of its like atoms that share a line, only the one with the hole gives the shift. They differ in the gas, so a step to another member can include a change of atom.", "r²SCAN": -0.88, "RPBE": -0.97, "PBEsol": -0.73}, {"member": "Ru(0001), with a quarter layer of O in hcp hollows (2×2)", "note": "1s of C in imidazole, bonded to H, C and N; the mean of 1 at -0.35 and 1 at -0.22 in r²SCAN; counted from free imidazole's C bonded to H, C and N (the one at 290.84 eV in r²SCAN, 1.37 and 1.37 Å from its heavy neighbours) and free imidazole's C bonded to H, C and N (the one at 291.27 eV in r²SCAN, 1.37 and 1.37 Å from its heavy neighbours); its own record has a doubt; its sort is unchecked against measurements. With a hole in every cell the work function is under 2 eV, so the species probably draws too many electrons.", "r²SCAN": -0.28, "RPBE": -0.43, "PBEsol": -0.3}, {"member": "bare Mo(110)", "note": "1s of C in imidazole, bonded to H, N and C, and to Mo of the surface; counted from free imidazole's C bonded to H, C and N (the one at 290.84 eV in r²SCAN, 1.37 and 1.37 Å from its heavy neighbours); its sort is unchecked against measurements. Of its like atoms that share a line, only the one with the hole gives the shift. They differ in the gas, so a step to another member can include a change of atom.", "r²SCAN": -1.54, "RPBE": -1.61, "PBEsol": -1.37}, {"member": "Mo(110), with half a layer of O in threefold hollows (2×1)", "note": "1s of C in imidazole, bonded to H, C and N; counted from free imidazole's C bonded to H, C and N (the one at 290.84 eV in r²SCAN, 1.37 and 1.37 Å from its heavy neighbours); its sort is unchecked against measurements. Of its like atoms that share a line, only the one with the hole gives the shift. They differ in the gas, so a step to another member can include a change of atom.", "r²SCAN": -0.13, "RPBE": -0.34, "PBEsol": -0.2}, {"member": "bare W(110)", "note": "1s of C in imidazole, bonded to H, N and C, and to W of the surface; counted from free imidazole's C bonded to H, C and N (the one at 290.84 eV in r²SCAN, 1.37 and 1.37 Å from its heavy neighbours); its sort is unchecked against measurements. Of its like atoms that share a line, only the one with the hole gives the shift. They differ in the gas, so a step to another member can include a change of atom.", "r²SCAN": -1.26, "RPBE": -1.38, "PBEsol": -1.2}, {"member": "bare TiN(100)", "note": "1s of C in imidazole, bonded to H, C and N; the mean of 1 at -1.73 and 1 at -2.02 in r²SCAN; counted from free imidazole's C bonded to H, C and N (the one at 290.84 eV in r²SCAN, 1.37 and 1.37 Å from its heavy neighbours) and free imidazole's C bonded to H, C and N (the one at 291.27 eV in r²SCAN, 1.37 and 1.37 Å from its heavy neighbours); its own record has a doubt; its sort is unchecked against measurements. With a hole in every cell the work function is under 2 eV, so the species probably draws too many electrons.", "r²SCAN": -1.88, "RPBE": -2.01, "PBEsol": -1.82}, {"member": "hydroxylated monoclinic HfO₂(-111), with 2.3 terminal OH and 2.3 bridging OH per nm²", "note": "1s of C in imidazole, bonded to H, C and N; the mean of 1 at 0.39 and 1 at 0.39 in r²SCAN; counted from free imidazole's C bonded to H, C and N (the one at 290.84 eV in r²SCAN, 1.37 and 1.37 Å from its heavy neighbours) and free imidazole's C bonded to H, C and N (the one at 291.27 eV in r²SCAN, 1.37 and 1.37 Å from its heavy neighbours); its sort is unchecked against measurements", "r²SCAN": 0.39, "HSE06": 0.41, "PBEsol": 0.31}, {"member": "amorphous SiO₂ with 4.1 OH per nm²", "note": "1s of C in imidazole (which has no bond to the surface), bonded to H, C and N; counted from free imidazole's C bonded to H, C and N (the one at 290.84 eV in r²SCAN, 1.37 and 1.37 Å from its heavy neighbours); its sort is unchecked against measurements. Of its like atoms that share a line, only the one with the hole gives the shift. They differ in the gas, so a step to another member can include a change of atom.", "r²SCAN": -0.06, "HSE06": -0.08, "PBEsol": -0.12}, {"member": "α-cristobalite SiO₂(101) with 4.9 single silanols per nm²", "note": "1s of C in imidazole (which has no bond to the surface), bonded to H, C and N; counted from free imidazole's C bonded to H, C and N (the one at 290.84 eV in r²SCAN, 1.37 and 1.37 Å from its heavy neighbours); its sort is unchecked against measurements. Of its like atoms that share a line, only the one with the hole gives the shift. They differ in the gas, so a step to another member can include a change of atom.", "r²SCAN": -0.05, "HSE06": -0.06, "PBEsol": -0.1}, {"member": "amorphous SiO₂ with 4.1 Si–CH₃ per nm²", "note": "1s of C in imidazole (which has no bond to the surface), bonded to H, C and N; the mean of 1 at -1.28 and 1 at -1.41 in r²SCAN; counted from free imidazole's C bonded to H, C and N (the one at 290.84 eV in r²SCAN, 1.37 and 1.37 Å from its heavy neighbours) and free imidazole's C bonded to H, C and N (the one at 291.27 eV in r²SCAN, 1.37 and 1.37 Å from its heavy neighbours); its sort is unchecked against measurements", "r²SCAN": -1.35, "HSE06": -1.37, "PBEsol": -1.41}, {"member": "α-cristobalite SiO₂(101) with 2.4 OSiMe₃ and 2.4 OH per nm²", "note": "1s of C in imidazole (which has no bond to the surface), bonded to H, C and N; the mean of 1 at -0.44 and 1 at -0.52 in r²SCAN; counted from free imidazole's C bonded to H, C and N (the one at 290.84 eV in r²SCAN, 1.37 and 1.37 Å from its heavy neighbours) and free imidazole's C bonded to H, C and N (the one at 291.27 eV in r²SCAN, 1.37 and 1.37 Å from its heavy neighbours); its sort is unchecked against measurements", "r²SCAN": -0.48, "HSE06": -0.49, "PBEsol": -0.53}], "agreement": {"margin": 0.1, "all methods": {"on_each_member's_sign": {"agree": 10, "disagree": 0, "too_close_to_tell": 2}, "on_each_pair's_order": {"agree": 56, "disagree": 0, "too_close_to_tell": 10}}, "PBEsol against r²SCAN": {"on_each_member's_sign": {"agree": 10, "disagree": 0, "too_close_to_tell": 2}, "on_each_pair's_order": {"agree": 56, "disagree": 0, "too_close_to_tell": 10}, "mean_difference": -0.000833, "mean_absolute_difference_as_percent_of_the_mean_size": 10.5, "mean_absolute_difference_in_changes_between_members_as_percent_of_their_mean_size": 11.3}, "RPBE against r²SCAN": {"on_each_member's_sign": {"agree": 7, "disagree": 0}, "on_each_pair's_order": {"agree": 18, "disagree": 0, "too_close_to_tell": 3}, "mean_difference": -0.144, "mean_absolute_difference_as_percent_of_the_mean_size": 16.5, "mean_absolute_difference_in_changes_between_members_as_percent_of_their_mean_size": 8.7}, "HSE06 against r²SCAN": {"on_each_member's_sign": {"agree": 3, "disagree": 0, "too_close_to_tell": 2}, "on_each_pair's_order": {"agree": 9, "disagree": 0, "too_close_to_tell": 1}, "mean_difference": -0.008, "mean_absolute_difference_as_percent_of_the_mean_size": 3.4, "mean_absolute_difference_in_changes_between_members_as_percent_of_their_mean_size": 2.3}}}, {"quantity": "shift from the substrate's own line, of a surface atom that the species has changed, in eV", "methods_and_checks": ["Plane-wave PAW DFT in VASP 6.6.1, as the difference of total energies with and without a core hole, corrected on a surface for the hole's periodic images. Each functional takes the same structure, which r²SCAN+rVV10 in our DFT code relaxed, mostly from a learned potential's proposal. Each element's binding energies are tied to one measured line, so the functionals' agreement on their size shows little, and it's their changes between members that test them. The runs have a frozen core, and on our test molecules r²SCAN's 2p shifts of Al, Si, P and S were on average 6 to 7% larger than all-electron PySCF's, by up to 0.6 eV, and some metals' were off by as large a share or more. A small shift whose initial- and final-state parts nearly cancel can be off by a larger one. A member with unlike atoms of an element gives the sort that its note names. Unless the quantity names an element, that atom can be of another element from one member to the next, as the one that binds comes first. Outside metals each face has its own zero, its vacuum level, so a change of binding energy between faces includes that of their potentials, and spectra wouldn't show it as it stands. Members can differ in their site and coverage, and their own records have the known errors."], "members": [{"member": "bare Cu(111)", "note": "2p3/2 of surface Cu bonded to 9 Cu, and to N of the species; its sort is unchecked against measurements", "r²SCAN": -0.24, "RPBE": -0.23, "PBEsol": -0.22}, {"member": "bare Ru(0001)", "note": "3d5/2 of surface Ru bonded to 9 Ru, and to N and C of the species; its sort is unchecked against measurements", "r²SCAN": -0.2, "RPBE": -0.18, "PBEsol": -0.17}, {"member": "Ru(0001), with a quarter layer of O in hcp hollows (2×2)", "note": "3d5/2 of surface Ru bonded to 9 Ru, and to N of the species; its sort is unchecked against measurements", "r²SCAN": -0.28, "RPBE": -0.25, "PBEsol": -0.23}, {"member": "bare Mo(110)", "note": "3d5/2 of surface Mo bonded to 10 Mo, and to 2 C and N of the species; its sort is unchecked against measurements", "r²SCAN": -0.25, "RPBE": -0.23, "PBEsol": -0.24}, {"member": "Mo(110), with half a layer of O in threefold hollows (2×1)", "note": "3d5/2 of surface Mo bonded to 2 O and 10 Mo, and to N of the species; its sort is unchecked against measurements", "r²SCAN": 0.52, "RPBE": 0.47, "PBEsol": 0.47}, {"member": "bare W(110)", "note": "4f7/2 of surface W bonded to 10 W, and to N of the species; its sort is unchecked against measurements", "r²SCAN": -0.08, "RPBE": -0.08, "PBEsol": -0.07}, {"member": "bare TiN(100)", "note": "2p3/2 of surface Ti bonded to 5 N, and to N of the species; its own record has a doubt; its sort is unchecked against measurements. With a hole in every cell the work function is under 2 eV, so the species probably draws too many electrons.", "r²SCAN": 0.16, "RPBE": 0.12, "PBEsol": 0.12}, {"member": "hydroxylated monoclinic HfO₂(-111), with 2.3 terminal OH and 2.3 bridging OH per nm²", "note": "4f7/2 of surface Hf bonded to 6 O, and to N of the species; its sort is unchecked against measurements", "r²SCAN": 0.18, "HSE06": 0.19, "PBEsol": 0.17}], "agreement": {"margin": 0.1, "all methods": {"on_each_member's_sign": {"agree": 7, "disagree": 0, "too_close_to_tell": 1}, "on_each_pair's_order": {"agree": 20, "disagree": 0, "too_close_to_tell": 8}}, "PBEsol against r²SCAN": {"on_each_member's_sign": {"agree": 7, "disagree": 0, "too_close_to_tell": 1}, "on_each_pair's_order": {"agree": 20, "disagree": 0, "too_close_to_tell": 8}, "mean_difference": 0.0025, "mean_absolute_difference_as_percent_of_the_mean_size": 11.5, "mean_absolute_difference_in_changes_between_members_as_percent_of_their_mean_size": 12.6}, "RPBE against r²SCAN": {"on_each_member's_sign": {"agree": 6, "disagree": 0, "too_close_to_tell": 1}, "on_each_pair's_order": {"agree": 14, "disagree": 0, "too_close_to_tell": 7}, "mean_difference": -0.00143, "mean_absolute_difference_as_percent_of_the_mean_size": 9.8, "mean_absolute_difference_in_changes_between_members_as_percent_of_their_mean_size": 11.2}}}, {"quantity": "N 1s binding energy from the clean face's vacuum level, in eV", "methods_and_checks": ["Plane-wave PAW DFT in VASP 6.6.1, as the difference of total energies with and without a core hole, corrected on a surface for the hole's periodic images. Each functional takes the same structure, which r²SCAN+rVV10 in our DFT code relaxed, mostly from a learned potential's proposal. Each element's binding energies are tied to one measured line, so the functionals' agreement on their size shows little, and it's their changes between members that test them. The runs have a frozen core, and on our test molecules r²SCAN's 2p shifts of Al, Si, P and S were on average 6 to 7% larger than all-electron PySCF's, by up to 0.6 eV, and some metals' were off by as large a share or more. A small shift whose initial- and final-state parts nearly cancel can be off by a larger one. A member with unlike atoms of an element gives the sort that its note names. Unless the quantity names an element, that atom can be of another element from one member to the next, as the one that binds comes first. Outside metals each face has its own zero, its vacuum level, so a change of binding energy between faces includes that of their potentials, and spectra wouldn't show it as it stands. Members can differ in their site and coverage, and their own records have the known errors."], "members": [{"member": "hydroxylated monoclinic HfO₂(-111), with 2.3 terminal OH and 2.3 bridging OH per nm²", "note": "1s of N in imidazole, bonded to 2 C, and to Hf of the surface; its sort is unchecked against measurements", "r²SCAN": 405.07, "HSE06": 405.15, "PBEsol": 405.13}, {"member": "amorphous SiO₂ with 4.1 OH per nm²", "note": "1s of N in imidazole (which has no bond to the surface), bonded to H and 2 C; its sort is unchecked against measurements", "r²SCAN": 406.49, "HSE06": 406.51, "PBEsol": 406.48}, {"member": "α-cristobalite SiO₂(101) with 4.9 single silanols per nm²", "note": "1s of N in imidazole (which has no bond to the surface), bonded to 2 C; its sort is unchecked against measurements", "r²SCAN": 404.59, "HSE06": 404.63, "PBEsol": 404.67}, {"member": "amorphous SiO₂ with 4.1 Si–CH₃ per nm²", "note": "1s of N in imidazole (which has no bond to the surface), bonded to H and 2 C; its sort is unchecked against measurements", "r²SCAN": 405.11, "HSE06": 405.12, "PBEsol": 405.1}, {"member": "α-cristobalite SiO₂(101) with 2.4 OSiMe₃ and 2.4 OH per nm²", "note": "1s of N in imidazole (which has no bond to the surface), bonded to 2 C; its sort is unchecked against measurements", "r²SCAN": 403.92, "HSE06": 403.94, "PBEsol": 404.0}]}, {"quantity": "C 1s binding energy from the clean face's vacuum level, in eV", "methods_and_checks": ["Plane-wave PAW DFT in VASP 6.6.1, as the difference of total energies with and without a core hole, corrected on a surface for the hole's periodic images. Each functional takes the same structure, which r²SCAN+rVV10 in our DFT code relaxed, mostly from a learned potential's proposal. Each element's binding energies are tied to one measured line, so the functionals' agreement on their size shows little, and it's their changes between members that test them. The runs have a frozen core, and on our test molecules r²SCAN's 2p shifts of Al, Si, P and S were on average 6 to 7% larger than all-electron PySCF's, by up to 0.6 eV, and some metals' were off by as large a share or more. A small shift whose initial- and final-state parts nearly cancel can be off by a larger one. A member with unlike atoms of an element gives the sort that its note names. Unless the quantity names an element, that atom can be of another element from one member to the next, as the one that binds comes first. Outside metals each face has its own zero, its vacuum level, so a change of binding energy between faces includes that of their potentials, and spectra wouldn't show it as it stands. Members can differ in their site and coverage, and their own records have the known errors."], "members": [{"member": "hydroxylated monoclinic HfO₂(-111), with 2.3 terminal OH and 2.3 bridging OH per nm²", "note": "1s of C in imidazole, bonded to H and 2 N; its sort is unchecked against measurements", "r²SCAN": 292.26, "HSE06": 292.39, "PBEsol": 292.2}, {"member": "amorphous SiO₂ with 4.1 OH per nm²", "note": "1s of C in imidazole (which has no bond to the surface), bonded to H and 2 N; its sort is unchecked against measurements", "r²SCAN": 291.83, "HSE06": 291.91, "PBEsol": 291.79}, {"member": "α-cristobalite SiO₂(101) with 4.9 single silanols per nm²", "note": "1s of C in imidazole (which has no bond to the surface), bonded to H and 2 N; its sort is unchecked against measurements", "r²SCAN": 291.83, "HSE06": 291.91, "PBEsol": 291.81}, {"member": "amorphous SiO₂ with 4.1 Si–CH₃ per nm²", "note": "1s of C in imidazole (which has no bond to the surface), bonded to H and 2 N; its sort is unchecked against measurements", "r²SCAN": 290.53, "HSE06": 290.59, "PBEsol": 290.5}, {"member": "α-cristobalite SiO₂(101) with 2.4 OSiMe₃ and 2.4 OH per nm²", "note": "1s of C in imidazole (which has no bond to the surface), bonded to H and 2 N; its sort is unchecked against measurements", "r²SCAN": 291.15, "HSE06": 291.22, "PBEsol": 291.12}], "agreement": {"margin": 0.1, "all methods": {"on_each_member's_sign": {"agree": 5, "disagree": 0}, "on_each_pair's_order": {"agree": 9, "disagree": 0, "too_close_to_tell": 1}}, "HSE06 against r²SCAN": {"on_each_member's_sign": {"agree": 5, "disagree": 0}, "on_each_pair's_order": {"agree": 9, "disagree": 0, "too_close_to_tell": 1}, "mean_difference": 0.084, "mean_absolute_difference_as_percent_of_the_mean_size": 0.0, "mean_absolute_difference_in_changes_between_members_as_percent_of_their_mean_size": 3.6}, "PBEsol against r²SCAN": {"on_each_member's_sign": {"agree": 5, "disagree": 0}, "on_each_pair's_order": {"agree": 9, "disagree": 0, "too_close_to_tell": 1}, "mean_difference": -0.036, "mean_absolute_difference_as_percent_of_the_mean_size": 0.0, "mean_absolute_difference_in_changes_between_members_as_percent_of_their_mean_size": 2.2}}}]}